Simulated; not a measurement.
{"formula": "PbBeSiO4", "space_group": "Cm", "property": "electric field gradients and quadrupole couplings", "method": {"name": "r²SCAN", "program": "dft", "known_error": "In our tests on 74 crystals, 83 quadrupole couplings of various elements lay typically 10% from the measured ones, and within 25% four times in five, though small ones can be far off."}, "notes": ["The gradients are for atoms at rest. Vzz is the tensor's principal value of largest size. A coupling is the size of eQVzz/h, for the isotope's tabulated quadrupole moment Q (Stone, IAEA, INDC(NDS)-0833, 2021). A site's number counts its element's sites in the structure's order.", "Spin–orbit coupling is left out, which can move the gradients at and beside Pb. In our tests it moved some heavy elements' by next to nothing, and Bi's in Bi₂Se₃ by over half.", "We haven't compared a gradient at Pb with measurement, so the known error doesn't cover it.", "The remaining notes are on the crystal's structure and ground state.", "The gap in r²SCAN is typically 20 to 30% too narrow, by our tests.", "With spin–orbit coupling a gap in r²SCAN is usually too narrow, so it needn't be nearer the real one than the gap without."], "caution": "Some of these results are doubtful; see the notes after them.", "values": {"sites": {"Pb": {"Vzz_1e21_V_per_m2": -17.4, "asymmetry": 0.1}, "Be": {"Vzz_1e21_V_per_m2": -0.111, "asymmetry": 0.54, "isotope": "9Be", "quadrupole_coupling_size_MHz": 0.142, "highest_NQR_line_MHz": 0.074}, "Si": {"Vzz_1e21_V_per_m2": 0.9, "asymmetry": 0.54}, "O1": {"Vzz_1e21_V_per_m2": 5.44, "asymmetry": 0.83, "Vzz_axis": "towards a neighbouring Si", "isotope": "17O", "quadrupole_coupling_size_MHz": 3.37, "highest_NQR_line_MHz": 0.916}, "O2": {"Vzz_1e21_V_per_m2": 4.91, "asymmetry": 0.19, "Vzz_axis": "towards a neighbouring Si", "isotope": "17O", "quadrupole_coupling_size_MHz": 3.04, "highest_NQR_line_MHz": 0.905}, "O3": {"Vzz_1e21_V_per_m2": 5.4, "asymmetry": 0.85, "Vzz_axis": "towards a neighbouring Si", "isotope": "17O", "quadrupole_coupling_size_MHz": 3.35, "highest_NQR_line_MHz": 0.907}}}, "structure": {"cell": {"a": 8.51, "b": 5.195, "c": 4.833, "beta": 123.51}, "sites": [["Pb", "2a", 0, 0, 0], ["Be", "2a", 0.2539, 0, 0.73], ["Si", "2a", 0.501, 0, 0.4768], ["O", "2a", 0.3035, 0, 0.1064], ["O", "2a", 0.4515, 0, 0.7567], ["O", "4b", 0.1215, 0.2442, 0.5128]], "relaxed_in": "r²SCAN", "starting_structure": "a calculated one, made by putting other elements into a structure from the Materials Project or the Crystallography Open Database and relaxing it with the learned potential PET-OMat"}, "ground_state": {"method": "r²SCAN", "program": "dft", "energy_above_hull_meV_per_atom": 15, "magnetic_order": "none"}, "notes_on_the_results": {"notes": ["By Löwdin's projections, O1's p orbital along the axis of Vzz holds 1.61 electrons, and the two across it 1.75 each on average; O2's p orbital along the axis of Vzz holds 1.61 electrons, and the two across it 1.76 each on average; O3's p orbital along the axis of Vzz holds 1.61 electrons, and the two across it 1.76 each on average. These counts move charge from anions to cations, so they compare only between sites with like neighbours, and to about 0.03 electron. In our tests an imbalance of under 0.2 electron followed the gradient poorly.", "Where the asymmetry is near 1, Vzz's sign and axis say little.", "The remaining notes are on the crystal's structure and ground state.", "The crystal lies 15 meV per atom above another structure of this formula, one from our own calculations in space group Cc."]}, "run_times": {"this_property": ["r²SCAN single point with electric field gradients (7 atoms, 480 k-points): 14 s on 4 vCPUs (Intel Xeon).", "r²SCAN single point (7 atoms, 480 k-points): 23 s on 4 vCPUs (Intel Xeon).", "Together these used 2.5 vCPU-minutes."]}}